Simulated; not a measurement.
{"formula": "CsNb4Cl11", "space_group": "Pmma", "property": "band gap", "method": {"name": "HSE06, without phonons or spin–orbit coupling, but for the values that name the coupling", "program": "dft", "known_error": "We have no test on such crystals, and in our tests on other compounds of early transition metals HSE06 was usually wider than the measured gap, mostly an edge of absorption, by 0.4 to 1.0 eV."}, "notes": ["Coordinates of k are in the reciprocal axes of the conventional cell."], "caution": "The crystal's structure or ground state is in some doubt; see the notes after the results.", "structure": {"cell": {"a": 16.232, "b": 6.977, "c": 6.922}, "sites": [["Cs", "2e", 0.25, 0, 0.4806], ["Nb", "4g", 0, 0.2874, 0], ["Nb", "4j", 0.1406, 0.5, 0.8798], ["Cl", "2f", 0.25, 0.5, 0.6001], ["Cl", "4i", 0.0831, 0, 0.133], ["Cl", "4j", 0.0862, 0.5, 0.2084], ["Cl", "4k", 0.25, 0.2678, 0.0124], ["Cl", "8l", 0.0774, 0.2493, 0.6898]], "relaxed_in": "r²SCAN", "starting_structure": "a measured one from the Crystallography Open Database"}, "values": {"band_gap_eV": 1.31, "gap_type": "indirect, but nearly direct", "valence_top_at": "Γ", "conduction_bottom_at": "zone-boundary point k = (0, 0, 0.5)", "least_direct_gap_eV": 1.34, "least_direct_gap_at": "zone-boundary point k = (0, 0, 0.5)", "band_gap_with_spin_orbit_eV": 1.31}, "ground_state": {"method": "r²SCAN", "program": "dft", "energy_above_hull_meV_per_atom": 0, "band_gap_eV": 0.65, "magnetic_order": "none"}, "notes_on_the_results": {"notes": ["Spin–orbit coupling doesn't change the gap in r²SCAN on this structure, and so is taken not to change HSE06's.", "The remaining notes are on the crystal's structure and ground state.", "Its volume ends 5% larger than in the measured structure from which it began, which is beyond the usual error."]}, "run_times": {"this_property": ["HSE06 single point with band energies (32 atoms, 18 k-points, bands at 7 k-points): 38 s on 32 vCPUs (AMD EPYC).", "r²SCAN+SOC single point with band energies (32 atoms, 18 k-points, with a search for the band edges over many further k-points): 43 s on 16 vCPUs (AMD EPYC).", "Together these used 32 vCPU-minutes.", "Of these, the runs added for a study of the band edges with spin–orbit coupling (methods run: r²SCAN+SOC) used 11 vCPU-minutes.", "A calculation may also rest on runs that weren't added for it."]}}